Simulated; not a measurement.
{"formula": "Na2NiGaF7", "space_group": "Imma", "property": "magnetic ordering temperature, exchange couplings and magnons", "method": {"name": "r²SCAN+U (U = 2.4 eV on Ni) fit to collinear orders' energies, with a classical Monte Carlo", "program": "The DFT code and UppASD 6.0.2", "known_error": "On oxides and fluorides with a U it was mostly too low, and came within a quarter of the measured ordering temperature for 7 of 9 in our first test but only 1 of 11 in a second, where it gave 0.1 to 2 times the measured one, and it was far too high for a ferromagnetic iodide."}, "notes": ["These values belong to the calculated collinear order, which may well not be the real one, and another order would have others.", "The couplings are from the energies of collinear orders, with the relaxed crystal held. 14 runs were made, in cells of up to 44 atoms. The k-meshes have 24 to 45 points.", "The magnons are from linear spin-wave theory without anisotropy.", "The Curie–Weiss temperature is much rougher than an ordering temperature, and can have the wrong sign where couplings compete.", "A coupling's neighbours are the number of such pairs that an atom of its first site has, on average.", "With the same couplings, quantum spins S would have mean-field and Curie–Weiss temperatures (S + 1)/S times as large as these classical ones.", "With a U the couplings and magnons may still be too strong. Classical spins order too low, which can hide that in the temperature.", "The remaining notes are on the crystal's structure and ground state.", "In our tests on five chlorides and bromides, the gap in r²SCAN with a U was up to 1.5 eV too narrow. We have tested no fluoride, whose gap may be several eV too narrow.", "r²SCAN+U can choose the wrong magnetic order, or give one to a crystal that really has none."], "values": {"neel_temperature_K": 12, "mean_field_temperature_K": 25, "curie_weiss_temperature_K": -25, "model_keeps_the_order": true, "magnon_bandwidth_meV": 6.4, "fastest_magnon_speed_km_per_s": 3.2, "slowest_magnon_speed_km_per_s": 1.4, "mean_spins_with_what_they_induce_μB": {"Ni": 2.0}, "chief_couplings": [{"pair": "Ni–Ni", "distance_Å": 3.57, "neighbours": 2, "spins": "opposed", "J_meV": -2.66}, {"pair": "Ni–Ni", "distance_Å": 6.3, "neighbours": 4, "spins": "opposed", "J_meV": -0.25}, {"pair": "Ni–Ni", "distance_Å": 7.13, "neighbours": 2, "spins": "parallel", "J_meV": 0.01}, {"pair": "Ni–Ni", "distance_Å": 7.24, "neighbours": 8, "spins": "parallel", "J_meV": 0.0}]}, "structure": {"cell": {"a": 7.131, "b": 10.194, "c": 7.409}, "sites": [["Na", "4a", 0, 0, 0], ["Na", "4c", 0.25, 0.25, 0.25], ["Ni", "4d", 0.25, 0.25, 0.75], ["Ga", "4b", 0, 0, 0.5], ["F", "4e", 0, 0.25, 0.8609], ["F", "8h", 0, 0.0881, 0.2721], ["F", "16j", 0.196, 0.115, 0.563]], "relaxed_in": "r²SCAN+U (U = 2.4 eV on Ni)", "starting_structure": "a calculated one from the Materials Project"}, "ground_state": {"method": "r²SCAN+U", "program": "dft", "energy_above_hull_meV_per_atom": 3, "magnetic_order": "antiferromagnetic"}, "notes_on_the_results": {"notes": ["They are fitted to E = −Σ J e·e over pairs of unit vectors, so a positive J favours parallel spins. There are 6 couplings, out to 7.4 Å, which take in those of longer bonds. Of the couplings, 1 is too small to tell from none, and taken as none. The fit misses the energies by 0.00 meV per spin, where those energies span 6.3 meV per spin.", "All of one atom's couplings add up to: Ni +6.34 meV. In such a sum each counts as positive where it favours this order. In the model, parallel spins lie 6.3 meV per spin above this order, with the structure held.", "In the model this order is stable against every small turn, so no spiral, canting or other order lies lower."]}, "run_times": {"this_property": ["r²SCAN+U single point, 13 runs (spin-polarised): from 10 s (22 atoms, 45 k-points) to 21 s (44 atoms, 24 k-points) on 16 vCPUs (AMD EPYC), summing to 3.5 min.", "r²SCAN+U single point (22 atoms, 45 k-points, spin-polarised): 20 s on 4 vCPUs (AMD EPYC).", "UppASD, classical Heisenberg Monte Carlo temperature scan with the model's ground state and spin waves (2 spins and 16 couplings per cell, supercells of some thousands of spins): 26 s on 16 vCPUs (Intel Xeon).", "Together these used 65 vCPU-minutes."]}}